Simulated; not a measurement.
{"formula": "Y3Pd3In2Sn", "space_group": "Amm2", "property": "optical response and colour of a metal", "method": {"name": "r²SCAN", "program": "dft", "known_error": "In our tests on 21 metals, its reflectance near 633 nm missed the measured one by 4 percentage points in the median, but by 19 to 28 in copper, TiN and AuAl₂, and in an earlier test by 38 in VN."}, "notes": ["The spectrum is that of independent particles, without local fields or spin–orbit coupling. The free electrons' damping isn't calculated, but taken as 0.1 eV. The transitions between bands are smeared by 0.1 eV, and their lifetimes, which would smooth peaks and dips, are left out.", "A reflectance is a flat surface's at normal incidence, and the colour is that of its mirror reflection in daylight. They and ε are means over polarisations. The film is free-standing and has that mean ε, and the sunlight is AM1.5G. The sphere is far smaller than the wavelength, and a value for a range is a mean over photon energy.", "The lowest plasmon is taken as the first energy at which ε₁ rises through zero with an ε₂ under 2, or under 5 if that zero is sharp. The strongest peak of energy loss can lie far higher. Over 8 eV ε₁ often grazes zero, so the plasmon can be many eV wide, and another zero could have counted. Its energy hasn't been tested against measurement."], "values": {"unscreened_plasma_energy_of_free_electrons_eV": 3.61, "least_unscreened_plasma_energy_over_polarisations_eV": 2.56, "polarisation_of_plasmon_and_onset": "along a", "lowest_plasmon_eV": 12.53, "interband_onset_eV": null, "reflectance_percent": {"450 nm": 49, "550 nm": 47, "633 nm": 50, "650 nm": 50}, "permittivity_at_633_nm": {"ε1": 3.3, "ε2": 18}, "interband_ε2": {"0.5 eV": 24, "0.75 eV": 16, "1 eV": 21, "1.25 eV": 29, "1.5 eV": 26, "2 eV": 19, "3 eV": 14, "5 eV": 6.7}, "colour_CIELAB": {"L*": 75, "a*": 2, "b*": 0, "C*": 2}, "sunlight_absorbed_by_an_opaque_piece_percent": 47, "daylight_through_a_10_nm_film_percent": 26, "width_of_hyperbolic_range_eV": 0.0, "absorption_of_a_small_sphere_in_water_um2_per_um3": {"400 to 700 nm": 15, "700 to 1350 nm": 5.1}, "mean_interband_ε2_from_800_to_2500_nm": 23}, "structure": {"cell": {"a": 3.799, "b": 13.302, "c": 7.726}, "sites": [["Y", "2a", 0, 0, 0], ["Y", "4d", 0, 0.2043, 0.3931], ["Pd", "2a", 0, 0, 0.5892], ["Pd", "4e", 0.5, 0.1661, 0.0968], ["In", "4e", 0.5, 0.1302, 0.7276], ["Sn", "2b", 0.5, 0, 0.3343]], "relaxed_in": "r²SCAN", "starting_structure": "a guess, made by putting other elements into another crystal's structure, and relaxing or resizing it with learned potentials"}, "ground_state": {"method": "r²SCAN", "program": "dft", "energy_above_hull_meV_per_atom": 0, "magnetic_order": "none"}, "notes_on_the_results": {"notes": ["The free electrons' plasma energy is 3.61 eV (4.9 along a, 2.9 along b and 2.6 along c). The plasmon is given for light polarised along a, where the crystal conducts best. That polarisation's ε₁ first rises through zero at 0.96 eV, but with an ε₂ of 16 that is too damped to count as a plasmon. The lowest zero that is sharp, or has little loss, is the plasmon at 12.53 eV.", "Up to 8 eV, the mean ε₂ of the transitions between bands has a local peak of 29 at 1.3 eV. For light polarised along a, the ε₂ of the transitions between bands is already over 1 at 0.3 eV, the lowest energy that is looked at, so no onset is given. A clear window, in which it stays under 1 just above the plasmon, is looked for only where the plasmon lies under 5 eV.", "At 633 nm, by axis, ε is −0.18 + 14i along a, 2.0 + 18i along b and 7.9 + 23i along c. Depending on the polarisation, it reflects 49% along a, 50% along b and 52% along c, a contrast of 3 points.", "The absorption of a small sphere of it in water has no strong, clear peak between 0.5 and 5 eV, but rises to 82 μm² per μm³ by 5 eV. The sphere's plasmon needs ε₁ near −3.5 and a small ε₂.", "From 1.32 eV to 2.07 eV, ε₁ is negative for one polarisation and positive for another, and that is the widest of several such stretches. But to count as hyperbolic it has to be larger in size than ε₂ in both, and no such range is 0.05 eV wide. Within that stretch it comes nearest at 1.76 eV, where ε is −3.6 + 15i along a, 0.81 + 22i along b and 4.6 + 20i along c."]}, "run_times": {"this_property": ["r²SCAN single point with independent-particle optics (9 atoms, 288 k-points, 72-point k-mesh for the optics, 152 bands, k·p interpolation between the k-points): 2.1 min on 4 vCPUs (AMD EPYC)."]}}